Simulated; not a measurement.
{"material": "amorphous SiO₂/largely crystalline HfO₂ with an oxide layer of 75% Dy and 25% Gd", "family": "dipole layers between amorphous silica and largely crystalline hafnia", "design": {"dopant": "Gd", "codopant": "Dy", "share": 75}, "added_cations_1e14_per_cm2": {"Dy": 5.44, "Gd": 1.81}, "method": "Learned potentials made this structure. NEP89 quenched the two films, and PET-MAD relaxed them, and then, with every mass set to 25 u, melted the middle of the stack at 5000 K, held it at 3200 K for 4.5 ps, cooled it to 1400 K in 9 ps and then to 100 K, and relaxed it. r²SCAN in VASP at 420 eV (PAW, Γ point, dipole correction) then relaxed it for up to 12 steps, towards 0.12 eV/Å. Atoms tagged 0 stayed where the potentials put them, and those tagged 2 moved as one body. A threshold shift is the vacuum step of a blank, which is the same stack with a layer of HfO₂, less this stack's. The learned potential is poor for open 4f shells, so it melted Y in place of Dy, and only the DFT relaxation tells the two apart. There Dy is trivalent, with its 4f electrons held in the core, so their levels are left out of the gap. The learned potential is poor for open 4f shells, so it melted Y in place of Gd, and only the DFT relaxation tells the two apart. There Gd is trivalent, with its 4f electrons held in the core, so their levels are left out of the gap. Our DFT code has no PAW file of Eu, Gd or Yb with 4f in the core, so VASP calculated these cells. The undoped ones are our DFT code's.", "check_against_measurements": "This method missed its check: for six elements, differences between mean shifts were 0.32 V off, where 0.25 was allowed and predicting no change gives 0.44. That supports a large change's direction, and not its size. The other quantities are unchecked. Measured with Dy alone, in other stacks: about −0.25 V from a 1 nm cap, of which an unknown share reached the interface (Van Elshocht et al., Journal of Vacuum Science and Technology B 27, 209, 2009). Measured with Gd alone, in other stacks: about −0.35 V from a cap of unknown dose, though +0.11 V without the gate's silicon overlayer (Caraveo-Frescas et al., Applied Physics Letters, 2012).", "limits": "There is no silicon channel, gate metal or fixed charge, and the layer was put at the interface by hand. The potentials have no explicit long-range electrostatics. PET-MAD's energies favour large dipoles more than r²SCAN's do, so it probably exaggerates differences between layers. The slab's free faces can set its gap. The melt's height is fixed by an assumed volume for each oxide, which the added thickness mostly repeats.", "note": "This is one small glass. Its step scatters from glass to glass by 0.6 to 1.2 V, depending on the layer, so only the mean of many is a prediction. A state's shares are of its weight inside VASP's PAW spheres, and another division would give other shares.", "caution": "Some of these results are doubtful; see the notes after them.", "zero_of_the_shifts": "The blank only adds HfO₂ to HfO₂, which should shift nothing, yet its vacuum step lies 0.26 ± 0.05 V from that of the stack with no layer, for an unknown cause. So the zero of these shifts is unsure by about that much, and those from the blank were mostly more negative than the measured ones.", "threshold_shift_of_all_cells_V": {"mean": -0.451, "standard_error": 0.075, "cells": 128, "mean_from_the_stack_with_no_layer": -0.186}, "r2SCAN": {"vacuum_step_hafnia_less_silica_eV": -0.149, "slab_gap_eV": 4.07, "highest_filled_state_shares": {"O": 0.94, "Si": 0.0, "Hf": 0.05, "Dy": 0.0, "Gd": 0.0}, "lowest_empty_state_shares": {"O": 0.33, "Si": 0.14, "Hf": 0.2, "Dy": 0.3, "Gd": 0.03}, "threshold_shift_V": -1.459, "largest_force_left_eV_per_angstrom": 1.341, "dopants": {"Dy": {"effective_coordination_number": 4.66, "oxygen_bond_angstrom": 2.254, "share_of_its_oxygens_on_Si": 0.57, "share_of_its_oxygens_on_Hf": 0.52}, "Gd": {"effective_coordination_number": 6.16, "oxygen_bond_angstrom": 2.351, "share_of_its_oxygens_on_Si": 0.23, "share_of_its_oxygens_on_Hf": 0.85}}, "Si_O_Si_bridges": 41, "oxygens_on_one_Si": 15, "O_O_bonds": 0}, "structure_from_the_learned_potentials": {"cell_angstrom": [10.5, 10.5, 29.0], "elements": "O O O Si O Si O Si O O O Si Si O Si O Si O O Si O O O Si Si O O O Si Si O Si O Si O Si O Si O Si O O Si O Si O O O O Si O O O O O O O O O O Si O Si O Si O O O O O Si O Hf Hf O Hf O O O O O O Hf O Hf Hf O Hf O Hf O O O O O Hf Hf Hf O O Hf O Hf O O O O Hf Hf O O O Hf O O O Hf O O Hf O O O Hf O O O O O O Hf O Hf O O O Hf O O Hf O O Hf O Dy O Dy O Dy Dy O O Dy O O O Dy O O O O O Gd Gd", "tags": "11101001101000111110100100000011100101010110010010110101001111001000111022211212212212111122111211121212112121212212112221222121211121221212122111111111111111111111", "positions_angstrom": [[2.909, 5.622, 9.925], [3.795, 0.942, 12.267], [4.582, 0.277, 9.806], [3.048, 6.274, 8.429], [5.884, 6.148, 9.959], [3.704, 4.766, 5.964], [3.866, 1.414, 7.474], [3.464, 10.491, 10.972], [8.539, 8.436, 11.268], [5.513, 8.206, 5.349], [6.75, 4.916, 12.131], [8.765, 9.824, 6.282], [5.03, 0.634, 8.291], [2.208, 0.648, 5.525], [1.232, 5.642, 16.68], [2.586, 6.992, 13.106], [5.68, 7.402, 8.973], [10.268, 9.564, 9.654], [8.48, 1.542, 9.833], [8.962, 6.721, 6.473], [3.315, 9.0, 11.632], [8.94, 5.704, 7.753], [10.147, 10.12, 5.437], [2.106, 8.435, 12.595], [7.987, 1.631, 8.268], [7.657, 6.452, 5.502], [0.04, 3.918, 8.91], [5.44, 9.821, 7.399], [5.764, 9.775, 5.792], [8.961, 4.293, 8.549], [2.453, 6.315, 17.579], [6.954, 8.868, 11.32], [0.635, 1.529, 8.723], [3.611, 1.467, 5.874], [2.461, 5.691, 5.361], [2.067, 2.597, 16.619], [8.666, 0.412, 7.471], [9.19, 1.634, 11.298], [1.766, 6.825, 7.608], [0.928, 10.467, 8.999], [6.324, 6.992, 7.546], [7.819, 4.364, 9.767], [3.382, 4.245, 10.714], [6.371, 1.542, 8.341], [6.106, 6.777, 5.941], [9.693, 0.21, 11.902], [8.414, 3.063, 7.619], [5.112, 5.533, 5.538], [0.633, 8.382, 11.853], [1.471, 6.856, 5.999], [6.345, 8.619, 9.798], [6.778, 10.395, 11.781], [4.819, 0.511, 5.197], [3.113, 4.361, 12.294], [8.879, 8.308, 6.878], [5.024, 3.821, 10.499], [3.632, 4.993, 7.584], [3.628, 3.132, 5.551], [1.836, 9.466, 13.835], [2.091, 0.081, 10.118], [9.922, 9.251, 11.206], [6.258, 7.931, 12.43], [1.202, 9.896, 5.944], [1.726, 8.403, 5.464], [6.419, 4.77, 10.546], [1.096, 9.805, 7.548], [4.09, 7.516, 8.627], [7.354, 10.024, 5.465], [0.06, 2.515, 11.126], [2.405, 3.108, 10.028], [0.849, 2.783, 9.729], [10.402, 6.494, 5.731], [4.045, 9.407, 23.369], [9.301, 9.402, 23.381], [5.191, 0.654, 23.803], [5.076, 9.503, 19.837], [1.233, 4.289, 20.109], [0.265, 2.402, 21.984], [1.103, 0.685, 20.178], [5.517, 5.906, 21.984], [5.187, 4.157, 23.798], [9.232, 0.916, 19.22], [4.041, 5.903, 23.368], [8.047, 2.402, 21.798], [8.261, 4.201, 13.457], [1.382, 0.654, 22.266], [6.78, 3.98, 20.237], [10.274, 9.67, 19.521], [1.46, 1.49, 15.5], [5.93, 4.72, 18.594], [0.268, 9.404, 21.986], [8.042, 5.906, 21.797], [10.001, 4.864, 12.947], [10.31, 5.523, 17.475], [5.476, 6.521, 17.873], [1.377, 7.653, 22.262], [5.855, 2.338, 16.019], [0.45, 2.468, 19.361], [0.367, 9.555, 17.75], [2.751, 0.659, 23.742], [7.643, 2.167, 19.642], [10.444, 7.648, 23.796], [2.829, 6.322, 19.627], [5.187, 7.654, 23.799], [2.943, 9.307, 16.297], [9.056, 8.002, 19.408], [8.005, 0.654, 23.759], [4.241, 7.992, 17.014], [4.042, 2.403, 23.371], [6.369, 3.09, 14.272], [2.79, 5.9, 21.779], [6.674, 4.178, 16.772], [1.378, 4.152, 22.264], [2.796, 9.415, 21.781], [5.601, 2.576, 18.502], [5.522, 9.407, 21.989], [3.9, 2.485, 19.694], [7.425, 1.215, 16.633], [2.748, 4.155, 23.737], [9.299, 2.4, 23.381], [0.262, 5.901, 21.981], [7.848, 5.703, 18.503], [8.002, 7.655, 23.754], [6.633, 4.155, 22.28], [10.444, 4.151, 23.798], [5.28, 7.861, 15.341], [2.795, 2.402, 21.78], [6.601, 0.529, 20.195], [2.748, 7.656, 23.731], [4.089, 4.641, 19.538], [7.312, 7.654, 18.467], [0.412, 2.543, 17.387], [9.296, 5.9, 23.38], [6.348, 7.878, 20.219], [8.001, 4.153, 23.754], [8.051, 9.412, 21.798], [8.306, 5.412, 16.391], [10.448, 0.651, 23.801], [3.935, 0.569, 19.784], [6.637, 0.655, 22.283], [3.754, 8.044, 19.223], [5.521, 2.404, 21.99], [6.632, 7.655, 22.281], [1.164, 7.337, 20.122], [5.936, 1.596, 12.645], [3.732, 2.321, 16.066], [5.615, 6.467, 13.625], [5.831, 9.186, 17.832], [3.273, 0.393, 14.704], [1.489, 5.193, 13.552], [0.954, 6.611, 15.41], [5.543, 0.589, 14.753], [7.144, 9.572, 15.673], [8.033, 7.591, 16.565], [7.514, 5.789, 14.572], [8.205, 2.368, 12.372], [0.671, 8.898, 15.734], [1.822, 4.217, 16.021], [9.232, 3.497, 19.477], [2.536, 2.554, 18.29], [9.008, 3.738, 15.364], [9.262, 10.033, 15.29], [9.556, 1.604, 15.981], [9.78, 5.75, 19.781]]}, "structure_after_r2SCAN": {"cell_angstrom": [10.5, 10.5, 29.0], "elements": "O O O Si O Si O Si O O O Si Si O Si O Si O O Si O O O Si Si O O O Si Si O Si O Si O Si O Si O Si O O Si O Si O O O O Si O O O O O O O O O O Si O Si O Si O O O O O Si O Hf Hf O Hf O O O O O O Hf O Hf Hf O Hf O Hf O O O O O Hf Hf Hf O O Hf O Hf O O O O Hf Hf O O O Hf O O O Hf O O Hf O O O Hf O O O O O O Hf O Hf O O O Hf O O Hf O O Hf O Dy O Dy O Dy Dy O O Dy O O O Dy O O O O O Gd Gd", "tags": "11101001101000111110100100000011100101010110010010110101001111001000111022211212212212111122111211121212112121212212112221222121211121221212122111111111111111111111", "positions_angstrom": [[2.833, 5.608, 9.89], [3.682, 0.828, 12.138], [4.558, 0.248, 9.774], [3.048, 6.274, 8.429], [5.826, 6.15, 9.999], [3.704, 4.766, 5.964], [3.866, 1.414, 7.474], [3.392, 10.388, 10.856], [8.516, 8.284, 11.214], [5.513, 8.206, 5.349], [6.442, 4.523, 11.889], [8.765, 9.824, 6.282], [5.03, 0.634, 8.291], [2.208, 0.648, 5.525], [0.835, 5.606, 16.109], [2.592, 6.82, 12.802], [5.669, 7.397, 8.971], [10.141, 9.515, 9.511], [8.459, 1.524, 9.85], [8.962, 6.721, 6.473], [3.331, 8.843, 11.384], [8.94, 5.704, 7.753], [10.147, 10.12, 5.437], [2.072, 8.251, 12.286], [7.987, 1.631, 8.268], [7.657, 6.452, 5.502], [0.04, 3.918, 8.91], [5.44, 9.821, 7.399], [5.764, 9.775, 5.792], [8.961, 4.293, 8.549], [2.082, 6.25, 16.975], [6.971, 8.81, 11.353], [0.552, 1.503, 8.655], [3.611, 1.467, 5.874], [2.461, 5.691, 5.361], [1.65, 2.517, 16.035], [8.666, 0.412, 7.471], [9.237, 1.48, 11.298], [1.766, 6.825, 7.608], [0.833, 10.446, 8.961], [6.324, 6.992, 7.546], [7.758, 4.352, 9.678], [3.369, 4.18, 10.53], [6.371, 1.542, 8.341], [6.106, 6.777, 5.941], [9.769, 0.02, 11.792], [8.414, 3.063, 7.619], [5.112, 5.533, 5.538], [0.643, 8.091, 11.462], [1.471, 6.856, 5.999], [6.304, 8.586, 9.854], [6.872, 10.349, 11.788], [4.819, 0.511, 5.197], [3.309, 4.346, 12.132], [8.879, 8.308, 6.878], [4.912, 3.747, 10.017], [3.632, 4.993, 7.584], [3.628, 3.132, 5.551], [1.643, 9.329, 13.406], [1.993, 0.032, 10.072], [9.908, 9.07, 11.048], [6.316, 8.013, 12.629], [1.202, 9.896, 5.944], [1.726, 8.403, 5.464], [6.281, 4.638, 10.306], [1.096, 9.805, 7.548], [4.09, 7.516, 8.627], [7.354, 10.024, 5.465], [0.105, 2.369, 11.09], [2.362, 3.05, 9.928], [0.81, 2.726, 9.677], [10.402, 6.494, 5.731], [3.683, 9.349, 22.72], [8.94, 9.344, 22.732], [4.83, 0.596, 23.154], [4.694, 9.462, 19.227], [0.817, 4.223, 19.482], [-0.096, 2.344, 21.335], [0.798, 0.632, 19.557], [5.156, 5.848, 21.335], [4.826, 4.099, 23.149], [8.923, 0.787, 18.735], [3.679, 5.846, 22.719], [7.686, 2.344, 21.149], [8.138, 4.188, 13.1], [1.021, 0.596, 21.617], [6.401, 3.817, 19.582], [9.99, 9.55, 18.971], [1.111, 1.426, 14.862], [5.515, 4.682, 18.068], [-0.093, 9.346, 21.336], [7.681, 5.848, 21.148], [9.831, 4.879, 12.444], [9.932, 5.528, 16.907], [5.095, 6.464, 17.301], [1.016, 7.595, 21.613], [5.54, 2.214, 15.733], [0.019, 2.368, 18.748], [0.084, 9.443, 17.191], [2.39, 0.601, 23.092], [7.274, 1.998, 18.695], [10.083, 7.59, 23.147], [2.421, 6.232, 19.034], [4.826, 7.596, 23.15], [2.569, 9.222, 15.838], [8.665, 8.005, 18.75], [7.644, 0.596, 23.11], [3.827, 7.876, 16.518], [3.681, 2.346, 22.722], [6.317, 2.864, 14.023], [2.429, 5.842, 21.13], [6.262, 4.146, 16.272], [1.017, 4.094, 21.614], [2.435, 9.357, 21.132], [5.07, 2.559, 17.85], [5.161, 9.349, 21.34], [3.445, 2.417, 19.099], [7.222, 1.47, 16.589], [2.386, 4.097, 23.088], [8.938, 2.342, 22.731], [-0.099, 5.843, 21.331], [7.417, 5.717, 17.958], [7.641, 7.597, 23.105], [6.271, 4.097, 21.631], [10.083, 4.093, 23.149], [4.786, 7.548, 14.792], [2.434, 2.344, 21.131], [6.192, 0.474, 19.519], [2.387, 7.598, 23.082], [3.664, 4.577, 18.96], [6.91, 7.67, 17.844], [0.002, 2.366, 16.745], [8.935, 5.842, 22.73], [5.974, 7.826, 19.596], [7.64, 4.095, 23.105], [7.69, 9.354, 21.149], [7.891, 5.356, 15.922], [10.087, 0.593, 23.152], [3.563, 0.514, 19.058], [6.276, 0.597, 21.634], [3.377, 7.931, 18.663], [5.16, 2.346, 21.341], [6.271, 7.597, 21.632], [0.786, 7.332, 19.503], [5.815, 1.528, 12.475], [3.356, 2.275, 15.536], [5.127, 6.265, 13.111], [5.404, 9.098, 17.215], [2.994, 0.313, 14.378], [1.296, 5.051, 13.164], [0.617, 6.549, 14.798], [5.326, 0.46, 14.498], [6.728, 9.0, 14.553], [7.652, 7.482, 15.938], [7.14, 5.669, 14.085], [8.337, 2.172, 12.455], [0.276, 8.843, 15.213], [1.415, 4.167, 15.442], [8.815, 3.392, 18.716], [2.091, 2.538, 17.696], [8.806, 3.813, 14.939], [8.8, 9.894, 14.703], [9.111, 1.538, 15.274], [9.344, 5.704, 19.197]]}, "notes_on_the_results": {"known_limit": "Where our DFT code holds a lanthanide's 4f shell in the core, it uses pslibrary's PAW files with an added f projector. That projector was set by agreement with VASP, so a repeat in VASP isn't wholly independent. "}, "run_times": ["melt and quench of 2 cells with the learned potential PET-MAD, 64 runs (164 atoms): 3,601 to 6,739 s each on 4 vCPUs (AMD EPYC).", "r²SCAN relaxation in VASP, 128 runs (164 atoms): 1,107 to 6,938 s each on 16 vCPUs (AMD EPYC, Intel Xeon).", "HSE06 single point in VASP, 4 runs (164 atoms): 1,391 to 2,169 s each on 16 vCPUs (AMD EPYC, Intel Xeon)."]}